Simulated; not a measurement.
{"formula": "CeB4O6(OH)2Cl", "space_group": "Cc", "property": "a calculation that gave no result", "of": {"calculation": "a switching path"}, "method": {"name": "a switching path, for the crystal as relaxed in r²SCAN+U (U = 1 eV on Ce)", "program": "The DFT code for the ground state"}, "notes": ["The remaining notes are on the crystal's structure and ground state.", "In our tests on UO₂, CeO₂ and CeF₃, the gap in r²SCAN+U was about 1 to 3 eV too narrow (against the measured gaps in Chen and Kaltsoyannis, J. Phys. Chem. C 126, 11426, 2022; Lukens et al., Chemical Science, 2023; and Itoh et al., Journal of Luminescence, 2009).", "r²SCAN+U can choose the wrong magnetic order, or give one to a crystal that really has none."], "caution": "The crystal's structure or ground state is in some doubt; see the notes after the results.", "structure": {"cell": {"a": 6.514, "b": 11.227, "c": 9.753, "beta": 105.06}, "sites": [["Ce", "4a", 0, 0.2058, 0], ["H", "4a", 0.0647, -0.008, 0.1945], ["H", "4a", 0.198, 0.2072, 0.657], ["B", "4a", 0.1538, 0.0955, 0.3708], ["B", "4a", 0.3134, 0.4459, 0.9194], ["B", "4a", 0.3996, 0.2435, 0.8476], ["B", "4a", 0.4702, 0.0333, 0.9374], ["O", "4a", 0.0162, 0.0161, 0.4306], ["O", "4a", 0.1102, 0.0736, 0.2161], ["O", "4a", 0.1159, 0.2179, 0.3995], ["O", "4a", 0.1872, 0.4631, 0.4506], ["O", "4a", 0.2457, 0.3346, 0.8773], ["O", "4a", 0.3487, 0.2233, 0.6936], ["O", "4a", 0.3534, 0.1352, 0.9205], ["O", "4a", 0.3786, 0.0748, 0.442], ["Cl", "4a", 0.3639, 0.3243, 0.193]], "relaxed_in": "r²SCAN+U (U = 1 eV on Ce)", "starting_structure": "a measured one from the Crystallography Open Database"}, "ground_state": {"method": "r²SCAN+U", "program": "dft", "energy_above_hull_meV_per_atom": 0, "magnetic_order": "ferromagnetic", "kind_of_order_is_decided_in_this_method": false}, "notes_on_the_results": {"notes": ["The polarisation would be the change from a reference, a non-polar structure halfway to the reversed crystal, and each one that DFT was given couldn't be relaxed, or changed too far as it relaxed. The search found only far references, which take a large shear, or a shift of over 1.2 Å for some atom or 0.56 Å as a root mean square. A real crystal may well not switch by so long a route.", "The remaining notes are on the crystal's structure and ground state.", "The magnetic order is undecided, since the lowest states are too close to rank with confidence."]}, "run_times": {"this_calculation": ["r²SCAN+U relaxation, with its SCF unconverged, 8 runs (32 atoms, spin-polarised): from 2.4 min (36 k-points) to 9.8 min (120 k-points) on 16 vCPUs, summing to 39 min.", "r²SCAN+U relaxation, unconverged, 2 runs (32 atoms, 48 k-points, spin-polarised, 40 steps): 43 to 57 min each on 32 vCPUs (Intel Xeon).", "r²SCAN+U relaxation, 5 runs (32 atoms, spin-polarised): from 4.8 min (36 k-points, 8 steps) to 14 min (36 k-points, 10 steps) on 32 vCPUs (Intel Xeon), summing to 47 min.", "r²SCAN+U relaxation (32 atoms, 32 k-points, spin-polarised, 16 steps): 29 min on 16 vCPUs (Intel Xeon).", "Together these used 97 vCPU-hours."]}}